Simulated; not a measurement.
{"material": "amorphous H₅₀Si₅₀ at 1.691 g/cm³", "family": "covalent amorphous films", "design": {"base": "Si", "second": "H", "second_percent": 50, "third": null, "third_percent": 0, "fourth": null, "fourth_percent": 0, "packing": 84}, "nominal_atomic_percent": {"H": 50.0, "Si": 50.0}, "method": "One cell of this glass, which learned potentials quenched from the melt and DFT then relaxed. One cell's values scatter about the glass's. Springs hindered gas molecules from forming while it was hot, and where there is Si they also hinder any O from bonding to C or H. The density is an input. So fast a quench leaves far more dangling bonds than a real film has, and the composition may really crystallise or unmix. VASP then calculated the cells in r²SCAN+rVV10 at one k-point, without spin. A cell counts as relaxed if no force is over 0.15 eV/Å. A learned potential proposes how the ions follow a strain or a field, and directions in which it slides are pinned. That can leave one cell's modulus a fifth too high. The moduli are Voigt's averages, an upper bound. Neighbours are counted within 0.4 Å of the sum of their covalent radii but not across four-membered rings, and their means are over the atoms other than hydrogen. The mean bond length averages each kind of bond's median, and leaves out bonds to hydrogen. The formation energy is from the elements' crystals and molecules, whose runs had their own cutoff and k-meshes, with no correction. The electrons' responses are plain r²SCAN's. The spectrum is of independent electrons on a finer mesh, with the empty bands raised by HSE06's shift. The index is at 633 nm, from ε∞ in a finite field, with that spectrum's dispersion. A defect's absorption can pull a cell's index below √ε∞.", "check_against_measurements": {"summary": "Against measurements on deposited films, at their measured densities, this method's mean error, and its root-mean-square error in a change, were: Young's modulus 15% high and 31% (9 cases, and 4 with no value); index 31% high and 76% (10 cases, and 7 with no value); dielectric constant κ 4% low and 23% (13 cases, and 1 with no value). Over amorphous materials of all sorts, they were 1% high and 2% for 50 bond lengths, and 1% high and 13% for 53 coordination numbers. The index did no better than predicting no change. No formation energy or thermal conductivity was compared.", "properties": {"Young's modulus": {"bar": "missed, with an error in a change of 31%, against a bar of 22% and 143% for predicting no change", "least_change_taken_as_resolved": "37%"}, "dielectric constant κ": {"bar": "missed, with an error in a change of 23%, against a bar of 15% and 40% for predicting no change", "least_change_taken_as_resolved": "27%"}, "mean bond length": {"bar": "missed, with an error in a change of 2.7% among films, against a bar of 2% and 22% for predicting no change", "least_change_taken_as_resolved": "4%"}, "mean coordination number": {"bar": "missed, with an error in a change of 13% (15% among films), against a bar of 10% and 69% for predicting no change", "least_change_taken_as_resolved": "17%"}}, "failed": {"refractive index": "an error in a change of 76%, against a bar of 3.5% and 18% for predicting no change"}}, "atoms_in_the_cell": {"H": 76, "Si": 76}, "density_g_per_cm3": 1.691, "youngs_modulus_gpa": 41.272, "mean_coordination": 3.974, "mean_bond_length_angstrom": 2.347, "formation_energy_ev_per_atom": 0.155, "pressure_gpa": 0.689, "bulk_modulus_gpa": 28.128, "shear_modulus_gpa": 16.437, "failures": [], "structure_from_the_learned_potential": {"cubic_cell_side_angstrom": 12.949, "positions_angstrom": {"H": [[3.153, 11.212, 8.884], [10.875, 6.503, 1.84], [3.031, 8.914, 3.121], [0.28, 10.947, 4.729], [2.34, 7.378, 5.084], [12.866, 2.303, 8.06], [11.822, 7.734, 8.465], [5.402, 1.89, 9.655], [11.229, 3.487, 9.722], [3.449, 2.643, 8.418], [10.244, 11.464, 0.607], [4.947, 5.149, 12.783], [4.041, 3.486, 10.895], [9.706, 5.536, 10.08], [3.973, 3.465, 2.648], [6.738, 2.904, 11.74], [8.152, 1.68, 2.958], [0.625, 7.599, 12.298], [2.242, 6.276, 7.695], [11.993, 9.9, 12.597], [7.526, 10.771, 9.606], [0.589, 9.613, 3.081], [6.273, 3.162, 2.124], [9.209, 9.089, 9.27], [5.358, 10.424, 8.131], [2.977, 8.449, 7.034], [4.048, 12.167, 1.893], [6.204, 9.952, 0.04], [5.042, 7.695, 7.598], [4.825, 1.387, 0.448], [2.746, 6.19, 3.086], [8.622, 3.453, 4.269], [1.278, 8.091, 8.928], [4.446, 5.791, 4.834], [10.506, 9.715, 6.482], [6.834, 11.635, 1.562], [4.504, 4.728, 6.959], [2.45, 8.408, 12.595], [4.47, 0.714, 5.698], [2.221, 10.648, 1.62], [12.187, 5.794, 0.082], [8.233, 10.41, 0.367], [4.032, 5.404, 10.644], [4.149, 10.867, 3.727], [0.216, 4.668, 7.844], [5.634, 12.631, 9.838], [6.142, 10.247, 6.076], [8.439, 6.934, 10.929], [9.395, 5.279, 2.98], [10.428, 4.692, 0.853], [9.782, 6.839, 7.626], [6.241, 11.731, 11.895], [3.342, 0.677, 9.692], [10.24, 11.891, 2.737], [12.682, 9.38, 10.167], [6.179, 12.581, 7.039], [11.939, 5.606, 9.691], [6.32, 11.693, 3.851], [7.694, 9.263, 7.569], [5.886, 4.948, 10.979], [5.309, 1.936, 3.933], [5.108, 3.986, 9.141], [11.226, 7.784, 11.78], [6.366, 7.61, 11.706], [6.375, 1.833, 5.821], [7.969, 12.91, 5.597], [3.728, 9.336, 9.44], [2.521, 11.977, 3.895], [2.327, 3.681, 7.142], [7.635, 1.844, 7.847], [7.521, 0.76, 12.833], [1.308, 8.245, 1.323], [3.4, 3.158, 5.076], [11.452, 4.972, 2.788], [9.121, 2.291, 11.895], [11.205, 3.117, 12.525]], "Si": [[10.776, 12.598, 6.881], [7.243, 5.952, 8.113], [7.095, 4.334, 11.548], [10.456, 12.521, 12.541], [3.912, 6.828, 10.27], [8.681, 3.962, 5.661], [10.967, 8.845, 12.789], [11.213, 7.077, 7.28], [11.308, 8.736, 5.675], [2.749, 9.596, 6.127], [2.856, 3.196, 11.738], [0.893, 1.303, 5.644], [4.028, 9.437, 4.097], [2.206, 4.89, 0.314], [0.504, 8.228, 2.563], [5.71, 7.521, 8.935], [10.683, 3.372, 6.667], [11.492, 1.452, 5.529], [5.165, 9.743, 9.44], [10.763, 0.693, 8.981], [12.631, 11.308, 7.525], [8.585, 4.649, 9.674], [10.468, 11.802, 10.358], [0.221, 1.292, 9.177], [7.034, 2.719, 6.801], [5.314, 3.248, 3.252], [12.545, 10.829, 9.849], [0.871, 3.442, 1.462], [3.134, 12.176, 11.878], [1.294, 0.006, 7.489], [10.102, 2.952, 8.911], [11.211, 7.931, 1.973], [4.16, 6.003, 0.756], [0.831, 3.073, 10.602], [8.897, 11.753, 5.76], [2.072, 1.566, 1.976], [3.835, 7.902, 12.395], [1.909, 6.754, 9.064], [5.646, 4.323, 7.813], [0.486, 6.127, 12.296], [3.482, 11.121, 1.003], [3.389, 1.29, 0.038], [5.197, 11.631, 10.849], [1.654, 6.709, 3.95], [7.571, 9.842, 6.21], [5.762, 5.293, 4.337], [5.916, 6.385, 2.26], [9.356, 11.039, 3.581], [7.585, 6.035, 5.719], [0.381, 5.333, 10.131], [12.887, 0.263, 2.18], [8.784, 9.455, 12.335], [12.609, 2.613, 12.566], [1.621, 0.193, 3.744], [12.635, 0.274, 12.817], [7.902, 8.124, 4.618], [11.334, 1.779, 3.199], [0.622, 4.865, 4.864], [12.384, 3.892, 3.165], [9.243, 4.522, 1.719], [2.078, 3.306, 5.735], [7.77, 7.402, 12.17], [8.925, 1.248, 12.934], [4.785, 0.115, 7.016], [3.128, 11.541, 7.432], [12.247, 5.072, 6.743], [8.807, 10.229, 10.133], [9.255, 2.191, 2.101], [7.504, 5.569, 0.629], [0.398, 9.922, 5.81], [0.938, 12.383, 11.013], [5.027, 9.416, 0.748], [9.984, 8.797, 3.751], [7.118, 10.939, 2.845], [4.249, 1.474, 8.833], [6.071, 8.709, 3.002]]}}, "structure_relaxed_by_dft": {"cubic_cell_side_angstrom": 12.949, "positions_angstrom": {"H": [[3.079, 11.169, 8.873], [10.879, 6.493, 1.826], [3.019, 8.847, 3.119], [0.232, 11.02, 4.719], [2.293, 7.361, 5.108], [12.893, 2.414, 7.951], [11.857, 7.712, 8.464], [5.378, 1.853, 9.669], [11.253, 3.522, 9.705], [3.435, 2.635, 8.402], [10.273, 11.466, 0.584], [4.968, 5.133, 12.756], [4.056, 3.456, 10.876], [9.733, 5.578, 10.119], [3.973, 3.47, 2.659], [6.632, 2.972, 11.683], [8.149, 1.65, 2.963], [0.634, 7.593, 12.368], [2.183, 6.293, 7.694], [12.046, 9.892, 12.614], [7.587, 10.789, 9.586], [0.587, 9.589, 3.136], [6.292, 3.182, 2.123], [9.317, 9.116, 9.29], [5.348, 10.407, 8.077], [2.912, 8.465, 7.035], [4.037, 12.189, 1.893], [6.204, 9.935, 0.053], [5.025, 7.646, 7.513], [4.771, 1.36, 0.512], [2.751, 6.173, 3.085], [8.596, 3.427, 4.247], [1.268, 8.135, 8.948], [4.44, 5.84, 4.853], [10.46, 9.713, 6.505], [6.84, 11.625, 1.564], [4.496, 4.784, 6.985], [2.431, 8.422, 12.54], [4.445, 0.704, 5.697], [2.168, 10.698, 1.573], [12.198, 5.775, 0.167], [8.258, 10.437, 0.372], [3.996, 5.382, 10.631], [4.118, 10.861, 3.696], [0.207, 4.672, 7.842], [5.677, 12.621, 9.783], [6.157, 10.191, 6.109], [8.437, 6.968, 10.907], [9.401, 5.293, 2.993], [10.437, 4.682, 0.845], [9.793, 6.845, 7.605], [6.294, 11.672, 11.842], [3.299, 0.653, 9.675], [10.216, 11.907, 2.747], [12.631, 9.391, 10.174], [6.167, 12.536, 7.046], [11.923, 5.609, 9.681], [6.305, 11.687, 3.882], [7.792, 9.259, 7.614], [5.919, 5.123, 10.926], [5.342, 1.971, 3.978], [5.132, 3.96, 9.161], [11.223, 7.76, 11.79], [6.359, 7.639, 11.757], [6.39, 1.788, 5.856], [7.963, 12.917, 5.591], [3.727, 9.32, 9.445], [2.526, 11.97, 3.979], [2.285, 3.725, 7.201], [7.654, 1.901, 7.889], [7.562, 0.697, 12.846], [1.354, 8.243, 1.348], [3.42, 3.146, 5.147], [11.472, 4.942, 2.779], [9.091, 2.297, 11.89], [11.208, 3.09, 12.493]], "Si": [[10.765, 12.617, 6.877], [7.256, 5.946, 8.121], [7.057, 4.392, 11.527], [10.536, 12.562, 12.567], [3.907, 6.81, 10.25], [8.656, 3.951, 5.634], [10.998, 8.847, 12.789], [11.23, 7.08, 7.268], [11.303, 8.766, 5.691], [2.718, 9.608, 6.109], [2.86, 3.173, 11.712], [0.89, 1.319, 5.629], [4.002, 9.43, 4.079], [2.219, 4.864, 0.31], [0.516, 8.213, 2.574], [5.672, 7.495, 8.867], [10.663, 3.384, 6.655], [11.484, 1.466, 5.521], [5.173, 9.716, 9.383], [10.762, 0.743, 8.974], [12.607, 11.315, 7.533], [8.605, 4.694, 9.702], [10.506, 11.862, 10.38], [0.177, 1.398, 9.07], [7.023, 2.725, 6.811], [5.326, 3.268, 3.257], [12.553, 10.844, 9.851], [0.882, 3.426, 1.461], [3.2, 12.122, 11.825], [1.262, 0.015, 7.485], [10.097, 2.999, 8.916], [11.224, 7.919, 1.971], [4.173, 5.997, 0.723], [0.828, 3.087, 10.583], [8.887, 11.753, 5.761], [1.966, 1.451, 1.88], [3.814, 7.896, 12.36], [1.881, 6.782, 9.074], [5.635, 4.326, 7.822], [0.475, 6.122, 12.341], [3.473, 11.128, 1.011], [3.366, 1.242, 0.001], [5.256, 11.599, 10.782], [1.649, 6.682, 3.951], [7.598, 9.825, 6.254], [5.744, 5.329, 4.331], [5.921, 6.413, 2.232], [9.343, 11.031, 3.581], [7.582, 6.027, 5.726], [0.359, 5.368, 10.165], [12.806, 0.012, 2.287], [8.819, 9.482, 12.339], [12.619, 2.609, 12.551], [1.687, 0.22, 3.741], [12.733, 0.285, 12.893], [7.929, 8.115, 4.643], [11.344, 1.726, 3.183], [0.624, 4.828, 4.853], [12.38, 3.843, 3.161], [9.253, 4.522, 1.729], [2.089, 3.31, 5.791], [7.786, 7.438, 12.159], [8.946, 1.25, 12.942], [4.775, 0.096, 7.016], [3.097, 11.543, 7.431], [12.247, 5.067, 6.731], [8.866, 10.258, 10.135], [9.253, 2.187, 2.116], [7.531, 5.591, 0.614], [0.377, 9.976, 5.782], [1.006, 12.286, 11.102], [4.996, 9.416, 0.723], [10.001, 8.788, 3.755], [7.095, 10.935, 2.86], [4.222, 1.459, 8.832], [6.092, 8.715, 3.066]]}}, "run_times": ["melt and quenches on learned NEPs in LAMMPS, and an anneal on PET-MAD-S 1.6, 6 runs (152 atoms): 5,994 to 6,077 s each on 4 vCPUs (AMD EPYC).", "r²SCAN+rVV10 relaxation in VASP, 6 runs (152 atoms): 494 to 1,990 s each on 16 vCPUs (AMD EPYC).", "r²SCAN response to a field in VASP, 4 runs (152 atoms): 838 to 1,658 s each on 16 vCPUs (AMD EPYC).", "r²SCAN+rVV10 force constants in VASP, 4 runs (152 atoms): 364 to 670 s each on 16 vCPUs (AMD EPYC, Intel Xeon).", "r²SCAN+rVV10 elastic constants in VASP, 6 runs (152 atoms): 925 to 1,185 s each on 16 vCPUs (AMD EPYC).", "HSE06 levels in VASP, 4 runs (152 atoms): 97 to 198 s each on 16 vCPUs (AMD EPYC).", "r²SCAN optical spectrum in VASP, 4 runs (152 atoms): 312 to 417 s each on 16 vCPUs (AMD EPYC)."]}